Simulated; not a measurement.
{"formula": "Ba2(BO3)Br", "space_group": "P-3m1", "property": "point defect", "of": {"defect": "interstitial H"}, "method": {"name": "HSE06 supercell at one k-point, with the atoms held where r²SCAN left them after a search in PBEsol, and corrected for its size", "program": "VASP 6.6.1, with our DFT code for the band gap and the permittivities, and pydefect 0.10.1 for the correction", "known_error": "Hydrogen's levels were 0.09 eV from measured ones on average in eight semiconductors, though in wide gaps it came out deep where a shallow state is also seen."}, "notes": ["Charges from +1 to −1 were calculated, in a supercell of 56 atoms whose images lie 11.1 Å apart. There, at one mean-value k-point, away from Γ, VASP relaxed ten defect structures with PBEsol, and then, with r²SCAN, the best at each charge that the defect held. A relaxation stops, often at its first step in the second functional, once it is predicted to gain under 4 meV more in the first or 8 meV in the second, and that gain is counted. One that runs out of steps may have up to 50 meV left. The size correction (after Kumagai and Oba) uses a static permittivity of 7.5 to 9.5 by axis.", "Only its likeliest places were calculated, so a lower one may have been missed. Only the nearest neighbours are listed, so longer bonds may be left out.", "The remaining notes are on the crystal's structure and ground state.", "The gap in r²SCAN is typically 20 to 30% too narrow, by our tests."], "caution": "Some of these results are doubtful; see the notes after them.", "structure": {"cell": {"a": 5.527, "c": 11.089}, "sites": [["Ba", "2d", "1/3", "2/3", 0.0733], ["Ba", "2d", "1/3", "2/3", 0.7019], ["B", "2c", 0, 0, 0.1322], ["O", "6i", 0.1449, 0.8551, 0.8681], ["Br", "2d", "1/3", "2/3", 0.3874]], "relaxed_in": "r²SCAN", "starting_structure": "a calculated one from the Open Quantum Materials Database"}, "values": {"host_band_gap_eV": 4.89, "stable_charges": [1, -1], "transition_levels": [{"charges": "+1/-1", "above_valence_band_eV": 3.18, "below_conduction_band_eV": 1.71}]}, "ground_state": {"method": "r²SCAN", "program": "our DFT code", "energy_above_hull_meV_per_atom": 0, "magnetic_order": "none"}, "notes_on_the_results": {"notes": ["VASP then ran HSE06 on three of the defect's structures and on the perfect cell, with the atoms held. Those are the states that were stable in r²SCAN or might become so, and the hybrid hasn't tested any other charge. The valence-band top is the perfect cell's highest level, moved by r²SCAN's step from its k-point to the true top, and the gap of 4.9 eV is HSE06's by our DFT code.", "As the Fermi level rises through the gap, the defect's charge goes from +1 to −1. (+1/−1) lies 3.18 eV above the valence-band top and 1.71 eV below the conduction-band bottom. It takes more than one electron at once (negative U), and there the charge 0 lies 1.01 eV higher.", "Counting from the valence-band top, the study from r²SCAN's energies, in the same gap, has (+1/−1) at 3.03 eV.", "At a charge of +1, it has 1 O at 0.98 Å. At a charge of −1, it has 1 B at 1.41 Å.", "HSE06 often makes so wide a gap too narrow, by a few tenths of an eV or, in the widest, by over 2 eV, so levels may lie further from one edge or both than is given, and one just inside the true gap may be missed."]}, "run_times": {"this_property": ["Our DFT code, r²SCAN single point (14 atoms, 36 k-points): 6 s on 4 vCPUs (Intel Xeon).", "Our DFT code, HSE06 single point with band energies (14 atoms, 36 k-points, bands at 1 k-point): 27 s on 16 vCPUs (Intel Xeon).", "Our DFT code, r²SCAN single point with band energies (14 atoms, 81 k-points, bands at 4 k-points): 6 s on 4 vCPUs (Intel Xeon).", "Our DFT code, r²SCAN DFPT Γ-point phonons, permittivity and Born charges with their ground state (14 atoms, 36 k-points, further k-points of its own for the field's response): 22 s on 16 vCPUs (AMD EPYC).", "pydefect, finite-size charge corrections, 12 runs: 2 to 3 s each on 4 vCPUs, summing to 28 s.", "Its runs, timed or not, include those on the perfect crystal, and the semilocal search for the defect's structures."]}}